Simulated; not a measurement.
{"formula": "Au4InSb", "space_group": "P2/c", "property": "orbital make-up of the electronic states", "method": {"name": "r²SCAN, with Löwdin's projections of the states", "program": "our DFT code", "known_error": "In our tests on 61 crystals, our DFT code and VASP agreed within 0.05 eV on a centre and 1 point on a share nine times in ten, but another choice of orbitals often changes a share by 10 to 60% of itself, and typically moves a centre by 0.1 eV, or by 0.3 for an early metal's d and 0.7 for a metal's p."}, "notes": ["Our DFT code projects the states on free atoms' orbitals, made orthogonal by Löwdin's method, and our own script averages over energy, so counts and shares are approximate.", "A shell's centre is the mean energy of the middle 80% of its filled states, over all its element's atoms, and its marks are the means around their 10% and 90% points. Its count includes its share of the bonds, so a formally empty shell has one too.", "Energies are from the Fermi level, and states are counted down to −12 eV, or −17 for In 5s, In 5p, Sb 5s and Sb 5p. A shell may have gaps between its marks, so its centre is a mean and needn't be a level. Weight in a distant band can pull a mark far out, and the centre too.", "Densities of states are of both spins, and are converged to about 5%, except beside narrow peaks and in dips. Those at the Fermi level are averaged over about 0.1 eV, so beside a steep edge they take in its tail.", "The rest of the states lies in shells that aren't named, such as most elements' outer s, or in no orbital, as between the atoms. Most metals' empty p shells aren't projected on, so their neighbours' counts and shares take in part of that weight.", "These states are calculated without spin–orbit coupling, which would split Au 5d, In 5p and Sb 5p."], "structure": {"cell": {"a": 7.04, "b": 6.63, "c": 5.627, "beta": 101.94}, "sites": [["Au", "4g", 0.1816, 0.0471, 0.4512], ["Au", "4g", 0.3081, 0.4674, 0.5523], ["In", "2e", 0, 0.6713, 0.25], ["Sb", "2f", 0.5, 0.1697, 0.25]], "relaxed_in": "r²SCAN", "starting_structure": "a calculated one from the Alexandria database"}, "values": {"filled_shells": {"Au 5d": {"electrons_per_atom": 9.7, "centre_eV": -4.62, "lower_mark_eV": -6.2, "upper_mark_eV": -3.0}, "In 5s": {"electrons_per_atom": 1.4, "centre_eV": -5.91, "lower_mark_eV": -8.4, "upper_mark_eV": -1.1}, "In 5p": {"electrons_per_atom": 2.2, "centre_eV": -3.79, "lower_mark_eV": -7.1, "upper_mark_eV": -0.5}, "Sb 5s": {"electrons_per_atom": 1.8, "centre_eV": -9.39, "lower_mark_eV": -11.3, "upper_mark_eV": -2.3}, "Sb 5p": {"electrons_per_atom": 3.4, "centre_eV": -3.78, "lower_mark_eV": -6.9, "upper_mark_eV": -0.5}}, "states_at_the_fermi_level_per_eV_per_atom": 0.34, "mean_states_per_eV_per_atom_in_ranges_from_the_fermi_level": {"−1.5 to 0 eV": 0.37, "−0.3 to 0 eV": 0.37, "0 to 0.3 eV": 0.37, "0 to 1.5 eV": 0.33}, "shares_at_the_fermi_level_percent": {"Sb 5p": 31, "Au 5d": 19, "In 5p": 18, "In 5s": 6, "Sb 5s": 2, "the rest": 22}, "states_at_the_fermi_level_per_eV_per_atom_of_its_element": {"Au 5d": 0.1, "In 5s": 0.13, "In 5p": 0.38, "Sb 5s": 0.045, "Sb 5p": 0.64}}, "ground_state": {"method": "r²SCAN", "program": "our DFT code", "energy_above_hull_meV_per_atom": 60, "magnetic_order": "none"}, "notes_on_the_results": {"notes": ["Within 1.5 eV of the Fermi level the density of states, per eV and atom and averaged over about 0.1 eV, is highest (0.44) at −1.45 eV. Within 1.5 eV of the Fermi level it is lowest (0.30) at +1.15 eV."]}, "run_times": {"this_property": ["Our DFT code, r²SCAN single point with density of states (12 atoms, 210 k-points, 1,200-point k-mesh for the density of states): 4.4 min on 16 vCPUs (Intel Xeon)."]}}